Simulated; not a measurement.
{"material": "amorphous Nb₂Ti₂O₉ on GaN", "family": "amorphous insulators on GaN and silicon carbide", "design": {"channel": "GaN", "host": "Ti", "guest": "Nb", "share": 0.5, "nitrogen": 0}, "what": "one periodic stack of amorphous Nb₂Ti₂O₉ and GaN(0001), with two interfaces", "formula": "Ga120Nb16Ti16H18N120O81", "method": "Quenched from the melt with the learned potential PET-MAD, and partly relaxed in r²SCAN with the channel's inner planes held. The barriers use this stack's line-up, HSE06 edges for the channel, and dielectric-dependent PBE0 edges for the vibrating glass. The channel is two mirrored halves, whose backs are capped with hydrogen and face each other across a gap.", "check_against_measurements": {"summary": "Barriers for holes were compared with 18 photoemission values from three groups, mostly of simple oxides on GaN. A change of insulator within one group's values was 0.63 eV off, against 1.03 eV for predicting no change, but among the metal oxides alone it was hardly better than predicting no change. Barriers for electrons failed the same check (1.6 eV off, no better than no change), and oxynitrides, the interface's own dipole and the other properties are unchecked.", "properties": {"barrier for holes": {"bar": "missed, with an error in a change of 0.63 eV, where 0.5 was allowed and predicting no change gives 1.03", "least_change_taken_as_resolved": "0.65 eV"}}, "failed": {"barrier for electrons": "an error in a change of 1.63 eV, against a bar of 0.50 and 1.60 for predicting no change"}}, "known_limit": "Against 12 measured cases on GaN and SiC, ten of this method's conduction edges were within about 0.8 eV, as often high as low. MgO's was about 3 eV too low, and that of an oxide of Al and Ti 1.5 eV too high. So a change in the barrier for electrons between insulators was no better than predicting none.", "caveats": ["By our own rule, a cell is partly crystallised if its cations' strongest Bragg peak is over half a perfect crystal's. Glassy ones have 0.15 to 0.4 of it, and some lie between.", "The hybrid's gaps of these glasses can miss those of real films by about 2 eV either way. Silica's is 9.9 eV against a measured 8.9 (Afanas'ev and Stesmans, 2000), and MgO's barriers on GaN are 2.3 eV for holes and 0.1 for electrons, against a measured 1.2 and 2.8 (Supardan and colleagues, 2019)."], "against_photoemission": "This very pair wasn't compared. In the check's TiO₂ on GaN, the insulator's conduction edge over the channel's valence edge is 0.53 eV above one group's measured value, and the barrier for holes is 0.34 eV above one group's measured value. This design may miss by another amount.", "quench_ps": 13.8, "partly_crystallised": false, "strongest_bragg_peak_of_the_cations": 0.319, "barriers_ev": {"electrons": 0.553, "holes": 1.452}, "r2scan_gap_at_one_k_point_ev": 2.327, "largest_force_left_ev_angstrom": 0.124, "structure_from_learned_potential": {"lattice_angstrom": [[9.567, 5.524, 0.0], [-9.567, 5.524, 0.0], [0.0, 0.0, 48.505]], "sites_fractional": [["Ga", 0.9983, 0.5018, 0.5767], ["Ga", 0.1635, 0.8337, 0.5791], ["Ga", 0.0019, 0.0068, 0.58], ["Ga", 0.1651, 0.3369, 0.5774], ["Ga", 0.3322, 0.6726, 0.5767], ["Ga", 0.3342, 0.1707, 0.577], ["Ga", 0.5008, 0.5045, 0.5789], ["Ga", 0.6641, 0.8388, 0.5816], ["Ga", 0.5005, 0.0053, 0.5771], ["Ga", 0.6658, 0.3366, 0.5759], ["Ga", 0.8328, 0.671, 0.5778], ["Ga", 0.833, 0.1726, 0.5787], ["N", 0.1649, 0.6697, 0.5644], ["N", 0.3296, 0.0001, 0.5657], ["N", 0.1664, 0.1699, 0.5644], ["N", 0.3347, 0.5052, 0.5659], ["N", 0.5014, 0.8383, 0.5653], ["N", 0.4991, 0.338, 0.5645], ["N", 0.6666, 0.6742, 0.5662], ["N", 0.8324, 0.0032, 0.5672], ["N", 0.667, 0.1711, 0.5638], ["N", 0.8321, 0.5044, 0.5642], ["N", 0.999, 0.8386, 0.5661], ["N", 0.9991, 0.3362, 0.5647], ["Ga", 0.1664, 0.6674, 0.5245], ["Ga", 0.3325, 0.9996, 0.525], ["Ga", 0.1661, 0.1665, 0.5248], ["Ga", 0.3338, 0.5004, 0.5251], ["Ga", 0.5013, 0.8343, 0.525], ["Ga", 0.4997, 0.3341, 0.5245], ["Ga", 0.6667, 0.6682, 0.5255], ["Ga", 0.8331, 1.0, 0.526], ["Ga", 0.6672, 0.1672, 0.5243], ["Ga", 0.8333, 0.5007, 0.5244], ["Ga", 0.0001, 0.8345, 0.5254], ["Ga", 0.9996, 0.3332, 0.5247], ["N", 0.0, 0.5, 0.5117], ["N", 0.1667, 0.8333, 0.5117], ["N", 0.0, 0.0, 0.5117], ["N", 0.1667, 0.3333, 0.5117], ["N", 0.3333, 0.6667, 0.5117], ["N", 0.3333, 0.1667, 0.5117], ["N", 0.5, 0.5, 0.5117], ["N", 0.6667, 0.8333, 0.5117], ["N", 0.5, 0.0, 0.5117], ["N", 0.6667, 0.3333, 0.5117], ["N", 0.8333, 0.6667, 0.5117], ["N", 0.8333, 0.1667, 0.5117], ["Ga", 0.0, 0.5, 0.4714], ["Ga", 0.1667, 0.8333, 0.4714], ["Ga", 0.0, 0.0, 0.4714], ["Ga", 0.1667, 0.3333, 0.4714], ["Ga", 0.3333, 0.6667, 0.4714], ["Ga", 0.3333, 0.1667, 0.4714], ["Ga", 0.5, 0.5, 0.4714], ["Ga", 0.6667, 0.8333, 0.4714], ["Ga", 0.5, 0.0, 0.4714], ["Ga", 0.6667, 0.3333, 0.4714], ["Ga", 0.8333, 0.6667, 0.4714], ["Ga", 0.8333, 0.1667, 0.4714], ["N", 0.1667, 0.6667, 0.4582], ["N", 0.3333, 1.0, 0.4582], ["N", 0.1667, 0.1667, 0.4582], ["N", 0.3333, 0.5, 0.4582], ["N", 0.5, 0.8333, 0.4582], ["N", 0.5, 0.3333, 0.4582], ["N", 0.6667, 0.6667, 0.4582], ["N", 0.8333, 1.0, 0.4582], ["N", 0.6667, 0.1667, 0.4582], ["N", 0.8333, 0.5, 0.4582], ["N", 0.0, 0.8333, 0.4582], ["N", 1.0, 0.3333, 0.4582], ["Ga", 0.1667, 0.6667, 0.4178], ["Ga", 0.3333, 1.0, 0.4178], ["Ga", 0.1667, 0.1667, 0.4178], ["Ga", 0.3333, 0.5, 0.4178], ["Ga", 0.5, 0.8333, 0.4178], ["Ga", 0.5, 0.3333, 0.4178], ["Ga", 0.6667, 0.6667, 0.4178], ["Ga", 0.8333, 1.0, 0.4178], ["Ga", 0.6667, 0.1667, 0.4178], ["Ga", 0.8333, 0.5, 0.4178], ["Ga", 0.0, 0.8333, 0.4178], ["Ga", 1.0, 0.3333, 0.4178], ["N", 0.0, 0.5, 0.4046], ["N", 0.1667, 0.8333, 0.4046], ["N", 0.0, 0.0, 0.4046], ["N", 0.1667, 0.3333, 0.4046], ["N", 0.3333, 0.6667, 0.4046], ["N", 0.3333, 0.1667, 0.4046], ["N", 0.5, 0.5, 0.4046], ["N", 0.6667, 0.8333, 0.4046], ["N", 0.5, 0.0, 0.4046], ["N", 0.6667, 0.3333, 0.4046], ["N", 0.8333, 0.6667, 0.4046], ["N", 0.8333, 0.1667, 0.4046], ["Ga", 0.0, 0.5, 0.3643], ["Ga", 0.1667, 0.8333, 0.3643], ["Ga", 0.0, 0.0, 0.3643], ["Ga", 0.1667, 0.3333, 0.3643], ["Ga", 0.3333, 0.6667, 0.3643], ["Ga", 0.3333, 0.1667, 0.3643], ["Ga", 0.5, 0.5, 0.3643], ["Ga", 0.6667, 0.8333, 0.3643], ["Ga", 0.5, 0.0, 0.3643], ["Ga", 0.6667, 0.3333, 0.3643], ["Ga", 0.8333, 0.6667, 0.3643], ["Ga", 0.8333, 0.1667, 0.3643], ["N", 0.1667, 0.6667, 0.3511], ["N", 0.3333, 1.0, 0.3511], ["N", 0.1667, 0.1667, 0.3511], ["N", 0.3333, 0.5, 0.3511], ["N", 0.5, 0.8333, 0.3511], ["N", 0.5, 0.3333, 0.3511], ["N", 0.6667, 0.6667, 0.3511], ["N", 0.8333, 1.0, 0.3511], ["N", 0.6667, 0.1667, 0.3511], ["N", 0.8333, 0.5, 0.3511], ["N", 0.0, 0.8333, 0.3511], ["N", 1.0, 0.3333, 0.3511], ["H", 0.3333, 1.0, 0.33], ["H", 0.1667, 0.1667, 0.33], ["H", 0.3333, 0.5, 0.33], ["H", 0.5, 0.8333, 0.33], ["H", 0.6667, 0.6667, 0.33], ["H", 0.6667, 0.1667, 0.33], ["H", 0.8333, 0.5, 0.33], ["H", 0.0, 0.8333, 0.33], ["H", 1.0, 0.3333, 0.33], ["Ga", 0.0049, 0.4991, 0.9981], ["Ga", 0.1648, 0.8341, 0.9987], ["Ga", 0.9973, 0.0003, 0.0016], ["Ga", 0.1693, 0.3351, 0.0015], ["Ga", 0.3327, 0.6711, 0.0011], ["Ga", 0.3299, 0.1633, 0.0018], ["Ga", 0.4995, 0.5008, 0.001], ["Ga", 0.6628, 0.8306, 0.999], ["Ga", 0.4965, 0.9988, 0.0003], ["Ga", 0.6662, 0.3318, 0.0029], ["Ga", 0.8355, 0.6678, 0.9979], ["Ga", 0.8355, 0.17, 0.9987], ["N", 0.1632, 0.669, 0.0133], ["N", 0.3298, 0.9977, 0.014], ["N", 0.165, 0.1664, 0.0138], ["N", 0.3362, 0.5045, 0.0142], ["N", 0.5003, 0.8354, 0.0136], ["N", 0.4974, 0.3323, 0.0144], ["N", 0.6697, 0.6663, 0.0126], ["N", 0.8285, 0.9994, 0.0125], ["N", 0.6654, 0.1639, 0.0132], ["N", 0.8368, 0.5013, 0.0118], ["N", 0.998, 0.8322, 0.013], ["N", 0.0018, 0.3334, 0.0138], ["Ga", 0.1657, 0.6671, 0.0531], ["Ga", 0.3326, 0.999, 0.0537], ["Ga", 0.1665, 0.1668, 0.0539], ["Ga", 0.334, 0.5009, 0.0539], ["Ga", 0.5003, 0.8336, 0.0535], ["Ga", 0.4994, 0.3333, 0.0541], ["Ga", 0.6679, 0.667, 0.053], ["Ga", 0.8321, 0.0001, 0.0529], ["Ga", 0.6666, 0.1654, 0.0534], ["Ga", 0.8352, 0.5015, 0.0528], ["Ga", 0.0, 0.8326, 0.0531], ["Ga", 1.0, 0.3336, 0.0534], ["N", 0.0, 0.5, 0.0667], ["N", 0.1667, 0.8333, 0.0667], ["N", 0.0, 0.0, 0.0667], ["N", 0.1667, 0.3333, 0.0667], ["N", 0.3333, 0.6667, 0.0667], ["N", 0.3333, 0.1667, 0.0667], ["N", 0.5, 0.5, 0.0667], ["N", 0.6667, 0.8333, 0.0667], ["N", 0.5, 0.0, 0.0667], ["N", 0.6667, 0.3333, 0.0667], ["N", 0.8333, 0.6667, 0.0667], ["N", 0.8333, 0.1667, 0.0667], ["Ga", 0.0, 0.5, 0.1071], ["Ga", 0.1667, 0.8333, 0.1071], ["Ga", 0.0, 0.0, 0.1071], ["Ga", 0.1667, 0.3333, 0.1071], ["Ga", 0.3333, 0.6667, 0.1071], ["Ga", 0.3333, 0.1667, 0.1071], ["Ga", 0.5, 0.5, 0.1071], ["Ga", 0.6667, 0.8333, 0.1071], ["Ga", 0.5, 0.0, 0.1071], ["Ga", 0.6667, 0.3333, 0.1071], ["Ga", 0.8333, 0.6667, 0.1071], ["Ga", 0.8333, 0.1667, 0.1071], ["N", 0.1667, 0.6667, 0.1203], ["N", 0.3333, 1.0, 0.1203], ["N", 0.1667, 0.1667, 0.1203], ["N", 0.3333, 0.5, 0.1203], ["N", 0.5, 0.8333, 0.1203], ["N", 0.5, 0.3333, 0.1203], ["N", 0.6667, 0.6667, 0.1203], ["N", 0.8333, 1.0, 0.1203], ["N", 0.6667, 0.1667, 0.1203], ["N", 0.8333, 0.5, 0.1203], ["N", 0.0, 0.8333, 0.1203], ["N", 1.0, 0.3333, 0.1203], ["Ga", 0.1667, 0.6667, 0.1606], ["Ga", 0.3333, 1.0, 0.1606], ["Ga", 0.1667, 0.1667, 0.1606], ["Ga", 0.3333, 0.5, 0.1606], ["Ga", 0.5, 0.8333, 0.1606], ["Ga", 0.5, 0.3333, 0.1606], ["Ga", 0.6667, 0.6667, 0.1606], ["Ga", 0.8333, 1.0, 0.1606], ["Ga", 0.6667, 0.1667, 0.1606], ["Ga", 0.8333, 0.5, 0.1606], ["Ga", 0.0, 0.8333, 0.1606], ["Ga", 1.0, 0.3333, 0.1606], ["N", 0.0, 0.5, 0.1738], ["N", 0.1667, 0.8333, 0.1738], ["N", 0.0, 0.0, 0.1738], ["N", 0.1667, 0.3333, 0.1738], ["N", 0.3333, 0.6667, 0.1738], ["N", 0.3333, 0.1667, 0.1738], ["N", 0.5, 0.5, 0.1738], ["N", 0.6667, 0.8333, 0.1738], ["N", 0.5, 0.0, 0.1738], ["N", 0.6667, 0.3333, 0.1738], ["N", 0.8333, 0.6667, 0.1738], ["N", 0.8333, 0.1667, 0.1738], ["Ga", 0.0, 0.5, 0.2142], ["Ga", 0.1667, 0.8333, 0.2142], ["Ga", 0.0, 0.0, 0.2142], ["Ga", 0.1667, 0.3333, 0.2142], ["Ga", 0.3333, 0.6667, 0.2142], ["Ga", 0.3333, 0.1667, 0.2142], ["Ga", 0.5, 0.5, 0.2142], ["Ga", 0.6667, 0.8333, 0.2142], ["Ga", 0.5, 0.0, 0.2142], ["Ga", 0.6667, 0.3333, 0.2142], ["Ga", 0.8333, 0.6667, 0.2142], ["Ga", 0.8333, 0.1667, 0.2142], ["N", 0.1667, 0.6667, 0.2274], ["N", 0.3333, 1.0, 0.2274], ["N", 0.1667, 0.1667, 0.2274], ["N", 0.3333, 0.5, 0.2274], ["N", 0.5, 0.8333, 0.2274], ["N", 0.5, 0.3333, 0.2274], ["N", 0.6667, 0.6667, 0.2274], ["N", 0.8333, 1.0, 0.2274], ["N", 0.6667, 0.1667, 0.2274], ["N", 0.8333, 0.5, 0.2274], ["N", 0.0, 0.8333, 0.2274], ["N", 1.0, 0.3333, 0.2274], ["H", 0.3333, 1.0, 0.2484], ["H", 0.1667, 0.1667, 0.2484], ["H", 0.3333, 0.5, 0.2484], ["H", 0.5, 0.8333, 0.2484], ["H", 0.6667, 0.6667, 0.2484], ["H", 0.6667, 0.1667, 0.2484], ["H", 0.8333, 0.5, 0.2484], ["H", 0.0, 0.8333, 0.2484], ["H", 1.0, 0.3333, 0.2484], ["O", 0.6008, 0.4864, 0.6705], ["O", 0.6029, 0.4153, 0.9139], ["Nb", 0.986, 0.9373, 0.6784], ["Nb", 0.9213, 0.2345, 0.7032], ["O", 0.9888, 0.9386, 0.7182], ["Nb", 0.3317, 0.9841, 0.937], ["O", 0.5003, 0.4759, 0.963], ["O", 0.1326, 0.6176, 0.6615], ["O", 0.2331, 0.9658, 0.7469], ["O", 0.5051, 0.4597, 0.776], ["O", 0.3483, 0.8401, 0.7823], ["Ti", 0.7264, 0.4142, 0.6891], ["O", 0.9939, 0.9946, 0.9639], ["O", 0.1578, 0.0846, 0.6681], ["O", 0.9225, 0.3568, 0.7416], ["O", 0.074, 0.3941, 0.9168], ["O", 0.3306, 0.1899, 0.6151], ["O", 0.0109, 0.7921, 0.6685], ["O", 0.9037, 0.943, 0.9095], ["Ti", 0.8439, 0.9559, 0.7927], ["O", 0.7239, 0.9622, 0.8205], ["O", 0.8591, 0.6847, 0.9586], ["O", 0.4651, 0.8093, 0.8512], ["O", 0.9277, 0.723, 0.9045], ["O", 0.6733, 0.7483, 0.8602], ["Nb", 0.1903, 0.1962, 0.6336], ["O", 0.1756, 0.0049, 0.919], ["Nb", 0.8943, 0.5206, 0.7484], ["Nb", 0.6669, 0.2804, 0.8947], ["Ti", 0.6436, 0.6571, 0.7742], ["O", 0.6827, 0.6723, 0.9152], ["O", 0.6389, 0.865, 0.6995], ["O", 0.9668, 0.8982, 0.8539], ["Nb", 0.1067, 0.0251, 0.7488], ["O", 0.6593, 0.3418, 0.615], ["O", 0.4569, 0.6812, 0.6638], ["O", 0.8905, 0.1456, 0.7848], ["O", 0.1969, 0.2185, 0.7447], ["Ti", 0.6016, 0.7892, 0.8292], ["Ti", 0.5621, 0.7197, 0.9293], ["O", 0.1608, 0.8635, 0.9606], ["O", 0.3833, 0.5758, 0.9211], ["O", 0.6018, 0.3605, 0.7228], ["Ti", 0.5097, 0.0529, 0.6813], ["O", 0.5346, 0.5144, 0.6167], ["Nb", 0.5797, 0.3554, 0.7604], ["Nb", 0.9991, 0.6519, 0.638], ["O", 0.4522, 0.9812, 0.9632], ["O", 0.4846, 0.6876, 0.7985], ["Nb", 0.4842, 0.9084, 0.8831], ["O", 0.3273, 0.7036, 0.6142], ["Nb", 0.0069, 0.8969, 0.935], ["O", 0.8068, 0.0983, 0.7303], ["O", 0.5412, 0.6967, 0.7482], ["O", 0.7435, 0.3457, 0.7733], ["Ti", 0.6539, 0.8653, 0.6563], ["Ti", 0.6604, 0.1753, 0.632], ["Nb", 0.2162, 0.4996, 0.9428], ["O", 0.8102, 0.2992, 0.6883], ["Ti", 0.7977, 0.1986, 0.7632], ["O", 0.8472, 0.2026, 0.9622], ["Nb", 0.4172, 0.9816, 0.756], ["O", 0.6452, 0.3277, 0.9649], ["O", 0.6236, 0.7906, 0.9626], ["O", 0.4022, 0.4774, 0.7118], ["O", 0.5168, 0.0456, 0.6141], ["O", 0.34, 0.1604, 0.9633], ["O", 0.4326, 0.827, 0.7369], ["O", 0.7381, 0.7532, 0.8054], ["O", 0.5723, 0.2223, 0.6662], ["O", 0.5903, 0.8714, 0.9072], ["O", 0.1597, 0.3269, 0.615], ["Nb", 0.3146, 0.7226, 0.6508], ["O", 0.0524, 0.6502, 0.7603], ["O", 0.2538, 0.5235, 0.7584], ["O", 0.5572, 0.0913, 0.8745], ["O", 0.6444, 0.847, 0.6198], ["O", 0.9914, 0.5196, 0.6141], ["O", 0.4594, 0.1686, 0.7702], ["O", 0.6476, 0.034, 0.6611], ["O", 0.9387, 0.1139, 0.6807], ["O", 0.1299, 0.8031, 0.6171], ["O", 0.1152, 0.3684, 0.708], ["O", 0.3318, 0.8687, 0.9074], ["O", 0.2068, 0.3584, 0.9643], ["O", 0.3612, 0.896, 0.6651], ["Ti", 0.6693, 0.4955, 0.6328], ["Ti", 0.2475, 0.4007, 0.7328], ["O", 0.4648, 0.1593, 0.9197], ["O", 0.0324, 0.0372, 0.6178], ["O", 0.7654, 0.8774, 0.7604], ["O", 0.8227, 0.5037, 0.6574], ["O", 0.0308, 0.4836, 0.9612], ["Ti", 0.3866, 0.6983, 0.7682], ["Nb", 0.8444, 0.8137, 0.8791], ["Nb", 0.4998, 0.3219, 0.9463], ["O", 0.3056, 0.666, 0.9643], ["O", 0.4859, 0.0588, 0.7169], ["O", 0.7826, 0.2122, 0.9069], ["O", 0.3003, 0.3602, 0.6607], ["O", 0.8294, 0.6502, 0.6168], ["O", 0.7555, 0.58, 0.7611], ["Ti", 0.6329, 0.8921, 0.7338], ["O", 0.0243, 0.9844, 0.7832], ["O", 0.7295, 0.3797, 0.8656], ["O", 0.8304, 0.4446, 0.9224], ["Ti", 0.7891, 0.585, 0.9258], ["Ti", 0.9045, 0.3276, 0.9342], ["Ti", 0.4418, 0.5007, 0.6752], ["O", 0.8123, 0.1962, 0.6156], ["O", 0.8659, 0.5463, 0.7108], ["O", 0.8047, 0.8498, 0.662], ["O", 0.6158, 0.0436, 0.7639]]}, "structure_after_r2scan": {"lattice_angstrom": [[9.567, 5.524, 0.0], [-9.567, 5.524, 0.0], [0.0, 0.0, 48.505]], "sites_fractional": [["Ga", 0.9989, 0.4983, 0.5767], ["Ga", 0.1627, 0.8294, 0.5794], ["Ga", 0.0016, 0.003, 0.5795], ["Ga", 0.166, 0.3332, 0.5779], ["Ga", 0.3327, 0.6691, 0.5769], ["Ga", 0.3338, 0.1671, 0.5769], ["Ga", 0.502, 0.5005, 0.5793], ["Ga", 0.6646, 0.8346, 0.5818], ["Ga", 0.5005, 0.0014, 0.5774], ["Ga", 0.6659, 0.3319, 0.5767], ["Ga", 0.8328, 0.6659, 0.5787], ["Ga", 0.8333, 0.1687, 0.5788], ["N", 0.1657, 0.6667, 0.5644], ["N", 0.3297, 0.9964, 0.5659], ["N", 0.1668, 0.167, 0.5642], ["N", 0.3357, 0.5019, 0.5661], ["N", 0.5019, 0.835, 0.5655], ["N", 0.5, 0.3342, 0.5647], ["N", 0.6676, 0.6705, 0.5665], ["N", 0.8319, 0.9995, 0.567], ["N", 0.6671, 0.1674, 0.564], ["N", 0.8318, 0.5001, 0.5645], ["N", 0.9983, 0.8339, 0.5662], ["N", 0.9999, 0.3325, 0.5648], ["Ga", 0.1665, 0.6671, 0.5246], ["Ga", 0.3325, 0.999, 0.5252], ["Ga", 0.1662, 0.1664, 0.5247], ["Ga", 0.3339, 0.5, 0.5253], ["Ga", 0.5014, 0.8339, 0.5252], ["Ga", 0.5001, 0.3338, 0.5247], ["Ga", 0.6671, 0.6679, 0.5258], ["Ga", 0.8328, 0.9994, 0.526], ["Ga", 0.6672, 0.1669, 0.5245], ["Ga", 0.833, 0.5003, 0.5246], ["Ga", 0.9998, 0.8336, 0.5255], ["Ga", 0.9998, 0.3328, 0.5248], ["N", 0.0, 0.5, 0.5117], ["N", 0.1667, 0.8333, 0.5117], ["N", 0.0, 0.0, 0.5117], ["N", 0.1667, 0.3333, 0.5117], ["N", 0.3333, 0.6667, 0.5117], ["N", 0.3333, 0.1667, 0.5117], ["N", 0.5, 0.5, 0.5117], ["N", 0.6667, 0.8333, 0.5117], ["N", 0.5, 0.0, 0.5117], ["N", 0.6667, 0.3333, 0.5117], ["N", 0.8333, 0.6667, 0.5117], ["N", 0.8333, 0.1667, 0.5117], ["Ga", 0.0, 0.5, 0.4714], ["Ga", 0.1667, 0.8333, 0.4714], ["Ga", 0.0, 0.0, 0.4714], ["Ga", 0.1667, 0.3333, 0.4714], ["Ga", 0.3333, 0.6667, 0.4714], ["Ga", 0.3333, 0.1667, 0.4714], ["Ga", 0.5, 0.5, 0.4714], ["Ga", 0.6667, 0.8333, 0.4714], ["Ga", 0.5, 0.0, 0.4714], ["Ga", 0.6667, 0.3333, 0.4714], ["Ga", 0.8333, 0.6667, 0.4714], ["Ga", 0.8333, 0.1667, 0.4714], ["N", 0.1667, 0.6667, 0.4582], ["N", 0.3333, 1.0, 0.4582], ["N", 0.1667, 0.1667, 0.4582], ["N", 0.3333, 0.5, 0.4582], ["N", 0.5, 0.8333, 0.4582], ["N", 0.5, 0.3333, 0.4582], ["N", 0.6667, 0.6667, 0.4582], ["N", 0.8333, 1.0, 0.4582], ["N", 0.6667, 0.1667, 0.4582], ["N", 0.8333, 0.5, 0.4582], ["N", 0.0, 0.8333, 0.4582], ["N", 1.0, 0.3333, 0.4582], ["Ga", 0.1667, 0.6667, 0.4178], ["Ga", 0.3333, 1.0, 0.4178], ["Ga", 0.1667, 0.1667, 0.4178], ["Ga", 0.3333, 0.5, 0.4178], ["Ga", 0.5, 0.8333, 0.4178], ["Ga", 0.5, 0.3333, 0.4178], ["Ga", 0.6667, 0.6667, 0.4178], ["Ga", 0.8333, 1.0, 0.4178], ["Ga", 0.6667, 0.1667, 0.4178], ["Ga", 0.8333, 0.5, 0.4178], ["Ga", 0.0, 0.8333, 0.4178], ["Ga", 1.0, 0.3333, 0.4178], ["N", 0.0, 0.5, 0.4046], ["N", 0.1667, 0.8333, 0.4046], ["N", 0.0, 0.0, 0.4046], ["N", 0.1667, 0.3333, 0.4046], ["N", 0.3333, 0.6667, 0.4046], ["N", 0.3333, 0.1667, 0.4046], ["N", 0.5, 0.5, 0.4046], ["N", 0.6667, 0.8333, 0.4046], ["N", 0.5, 0.0, 0.4046], ["N", 0.6667, 0.3333, 0.4046], ["N", 0.8333, 0.6667, 0.4046], ["N", 0.8333, 0.1667, 0.4046], ["Ga", 0.0, 0.5, 0.3643], ["Ga", 0.1667, 0.8333, 0.3643], ["Ga", 0.0, 0.0, 0.3643], ["Ga", 0.1667, 0.3333, 0.3643], ["Ga", 0.3333, 0.6667, 0.3643], ["Ga", 0.3333, 0.1667, 0.3643], ["Ga", 0.5, 0.5, 0.3643], ["Ga", 0.6667, 0.8333, 0.3643], ["Ga", 0.5, 0.0, 0.3643], ["Ga", 0.6667, 0.3333, 0.3643], ["Ga", 0.8333, 0.6667, 0.3643], ["Ga", 0.8333, 0.1667, 0.3643], ["N", 0.1667, 0.6667, 0.3511], ["N", 0.3333, 1.0, 0.3511], ["N", 0.1667, 0.1667, 0.3511], ["N", 0.3333, 0.5, 0.3511], ["N", 0.5, 0.8333, 0.3511], ["N", 0.5, 0.3333, 0.3511], ["N", 0.6667, 0.6667, 0.3511], ["N", 0.8333, 1.0, 0.3511], ["N", 0.6667, 0.1667, 0.3511], ["N", 0.8333, 0.5, 0.3511], ["N", 0.0, 0.8333, 0.3511], ["N", 1.0, 0.3333, 0.3511], ["H", 0.3333, 1.0, 0.33], ["H", 0.1667, 0.1667, 0.33], ["H", 0.3333, 0.5, 0.33], ["H", 0.5, 0.8333, 0.33], ["H", 0.6667, 0.6667, 0.33], ["H", 0.6667, 0.1667, 0.33], ["H", 0.8333, 0.5, 0.33], ["H", 0.0, 0.8333, 0.33], ["H", 1.0, 0.3333, 0.33], ["Ga", 0.0068, 0.4983, 0.9977], ["Ga", 0.1661, 0.8335, 0.999], ["Ga", 0.9983, 0.0, 0.0016], ["Ga", 0.1707, 0.3344, 0.0015], ["Ga", 0.3337, 0.6697, 0.0007], ["Ga", 0.3312, 0.1625, 0.0016], ["Ga", 0.5008, 0.5006, 0.0004], ["Ga", 0.6636, 0.8297, 0.9991], ["Ga", 0.4978, 0.9978, 0.0002], ["Ga", 0.6674, 0.3318, 0.0023], ["Ga", 0.8375, 0.6676, 0.9982], ["Ga", 0.8363, 0.1694, 0.9987], ["N", 0.1648, 0.668, 0.013], ["N", 0.3314, 0.9973, 0.0139], ["N", 0.1667, 0.1658, 0.0137], ["N", 0.3375, 0.5035, 0.0139], ["N", 0.5011, 0.8343, 0.0135], ["N", 0.4987, 0.3321, 0.014], ["N", 0.6709, 0.6653, 0.0125], ["N", 0.8298, 0.9989, 0.0124], ["N", 0.6665, 0.1641, 0.0129], ["N", 0.8385, 0.5008, 0.0115], ["N", 0.9996, 0.8323, 0.013], ["N", 0.0031, 0.3331, 0.0136], ["Ga", 0.1659, 0.6668, 0.053], ["Ga", 0.3328, 0.999, 0.0537], ["Ga", 0.1667, 0.1668, 0.0539], ["Ga", 0.3342, 0.5009, 0.0537], ["Ga", 0.5002, 0.8335, 0.0534], ["Ga", 0.4995, 0.3334, 0.0539], ["Ga", 0.6678, 0.6667, 0.053], ["Ga", 0.8321, 0.0, 0.053], ["Ga", 0.6666, 0.1655, 0.0533], ["Ga", 0.8354, 0.5013, 0.0527], ["Ga", 0.0, 0.8326, 0.0532], ["Ga", 0.0002, 0.3336, 0.0533], ["N", 0.0, 0.5, 0.0667], ["N", 0.1667, 0.8333, 0.0667], ["N", 0.0, 0.0, 0.0667], ["N", 0.1667, 0.3333, 0.0667], ["N", 0.3333, 0.6667, 0.0667], ["N", 0.3333, 0.1667, 0.0667], ["N", 0.5, 0.5, 0.0667], ["N", 0.6667, 0.8333, 0.0667], ["N", 0.5, 0.0, 0.0667], ["N", 0.6667, 0.3333, 0.0667], ["N", 0.8333, 0.6667, 0.0667], ["N", 0.8333, 0.1667, 0.0667], ["Ga", 0.0, 0.5, 0.1071], ["Ga", 0.1667, 0.8333, 0.1071], ["Ga", 0.0, 0.0, 0.1071], ["Ga", 0.1667, 0.3333, 0.1071], ["Ga", 0.3333, 0.6667, 0.1071], ["Ga", 0.3333, 0.1667, 0.1071], ["Ga", 0.5, 0.5, 0.1071], ["Ga", 0.6667, 0.8333, 0.1071], ["Ga", 0.5, 0.0, 0.1071], ["Ga", 0.6667, 0.3333, 0.1071], ["Ga", 0.8333, 0.6667, 0.1071], ["Ga", 0.8333, 0.1667, 0.1071], ["N", 0.1667, 0.6667, 0.1203], ["N", 0.3333, 1.0, 0.1203], ["N", 0.1667, 0.1667, 0.1203], ["N", 0.3333, 0.5, 0.1203], ["N", 0.5, 0.8333, 0.1203], ["N", 0.5, 0.3333, 0.1203], ["N", 0.6667, 0.6667, 0.1203], ["N", 0.8333, 1.0, 0.1203], ["N", 0.6667, 0.1667, 0.1203], ["N", 0.8333, 0.5, 0.1203], ["N", 0.0, 0.8333, 0.1203], ["N", 1.0, 0.3333, 0.1203], ["Ga", 0.1667, 0.6667, 0.1606], ["Ga", 0.3333, 1.0, 0.1606], ["Ga", 0.1667, 0.1667, 0.1606], ["Ga", 0.3333, 0.5, 0.1606], ["Ga", 0.5, 0.8333, 0.1606], ["Ga", 0.5, 0.3333, 0.1606], ["Ga", 0.6667, 0.6667, 0.1606], ["Ga", 0.8333, 1.0, 0.1606], ["Ga", 0.6667, 0.1667, 0.1606], ["Ga", 0.8333, 0.5, 0.1606], ["Ga", 0.0, 0.8333, 0.1606], ["Ga", 1.0, 0.3333, 0.1606], ["N", 0.0, 0.5, 0.1738], ["N", 0.1667, 0.8333, 0.1738], ["N", 0.0, 0.0, 0.1738], ["N", 0.1667, 0.3333, 0.1738], ["N", 0.3333, 0.6667, 0.1738], ["N", 0.3333, 0.1667, 0.1738], ["N", 0.5, 0.5, 0.1738], ["N", 0.6667, 0.8333, 0.1738], ["N", 0.5, 0.0, 0.1738], ["N", 0.6667, 0.3333, 0.1738], ["N", 0.8333, 0.6667, 0.1738], ["N", 0.8333, 0.1667, 0.1738], ["Ga", 0.0, 0.5, 0.2142], ["Ga", 0.1667, 0.8333, 0.2142], ["Ga", 0.0, 0.0, 0.2142], ["Ga", 0.1667, 0.3333, 0.2142], ["Ga", 0.3333, 0.6667, 0.2142], ["Ga", 0.3333, 0.1667, 0.2142], ["Ga", 0.5, 0.5, 0.2142], ["Ga", 0.6667, 0.8333, 0.2142], ["Ga", 0.5, 0.0, 0.2142], ["Ga", 0.6667, 0.3333, 0.2142], ["Ga", 0.8333, 0.6667, 0.2142], ["Ga", 0.8333, 0.1667, 0.2142], ["N", 0.1667, 0.6667, 0.2274], ["N", 0.3333, 1.0, 0.2274], ["N", 0.1667, 0.1667, 0.2274], ["N", 0.3333, 0.5, 0.2274], ["N", 0.5, 0.8333, 0.2274], ["N", 0.5, 0.3333, 0.2274], ["N", 0.6667, 0.6667, 0.2274], ["N", 0.8333, 1.0, 0.2274], ["N", 0.6667, 0.1667, 0.2274], ["N", 0.8333, 0.5, 0.2274], ["N", 0.0, 0.8333, 0.2274], ["N", 1.0, 0.3333, 0.2274], ["H", 0.3333, 1.0, 0.2484], ["H", 0.1667, 0.1667, 0.2484], ["H", 0.3333, 0.5, 0.2484], ["H", 0.5, 0.8333, 0.2484], ["H", 0.6667, 0.6667, 0.2484], ["H", 0.6667, 0.1667, 0.2484], ["H", 0.8333, 0.5, 0.2484], ["H", 0.0, 0.8333, 0.2484], ["H", 1.0, 0.3333, 0.2484], ["O", 0.6027, 0.4664, 0.6714], ["O", 0.6021, 0.4081, 0.9135], ["Nb", 0.9854, 0.917, 0.6794], ["Nb", 0.9183, 0.2036, 0.7045], ["O", 0.9971, 0.9196, 0.7192], ["Nb", 0.333, 0.977, 0.9371], ["O", 0.5033, 0.4777, 0.962], ["O", 0.1363, 0.6006, 0.6609], ["O", 0.2354, 0.9244, 0.7474], ["O", 0.5072, 0.4252, 0.7767], ["O", 0.3531, 0.8023, 0.7833], ["Ti", 0.7346, 0.3928, 0.6901], ["O", 0.9983, 0.9918, 0.9639], ["O", 0.1516, 0.0661, 0.6676], ["O", 0.9198, 0.3213, 0.7419], ["O", 0.0746, 0.3872, 0.9163], ["O", 0.3295, 0.1781, 0.6149], ["O", 0.016, 0.7749, 0.6693], ["O", 0.9062, 0.9343, 0.9097], ["Ti", 0.8468, 0.9191, 0.7944], ["O", 0.7221, 0.9298, 0.8202], ["O", 0.865, 0.6833, 0.9585], ["O", 0.467, 0.7906, 0.8509], ["O", 0.9274, 0.7117, 0.9042], ["O", 0.6703, 0.7193, 0.861], ["Nb", 0.1903, 0.1846, 0.6337], ["O", 0.1758, 0.9931, 0.9187], ["Nb", 0.8949, 0.4862, 0.7502], ["Nb", 0.6625, 0.2671, 0.8955], ["Ti", 0.6465, 0.6229, 0.7762], ["O", 0.6838, 0.6631, 0.9161], ["O", 0.6482, 0.8322, 0.7005], ["O", 0.9575, 0.885, 0.8534], ["Nb", 0.1153, 0.9923, 0.7504], ["O", 0.6612, 0.3269, 0.6156], ["O", 0.4614, 0.6613, 0.6641], ["O", 0.8955, 0.1125, 0.785], ["O", 0.2152, 0.1863, 0.7468], ["Ti", 0.5976, 0.7601, 0.8308], ["Ti", 0.5596, 0.7065, 0.9305], ["O", 0.1635, 0.8574, 0.9607], ["O", 0.3802, 0.5688, 0.9199], ["O", 0.6102, 0.3307, 0.7237], ["Ti", 0.5124, 0.0312, 0.6823], ["O", 0.5404, 0.5012, 0.6165], ["Nb", 0.5819, 0.3213, 0.7614], ["Nb", 0.0008, 0.6374, 0.6384], ["O", 0.4572, 0.9801, 0.9629], ["O", 0.4887, 0.6503, 0.7996], ["Nb", 0.481, 0.8872, 0.8836], ["O", 0.3311, 0.6935, 0.6147], ["Nb", 0.0078, 0.8889, 0.9358], ["O", 0.8016, 0.0653, 0.7308], ["O", 0.5455, 0.6617, 0.7494], ["O", 0.7447, 0.3116, 0.7748], ["Ti", 0.6597, 0.8442, 0.6571], ["Ti", 0.6633, 0.1593, 0.6332], ["Nb", 0.2158, 0.4946, 0.9426], ["O", 0.82, 0.2792, 0.6878], ["Ti", 0.7986, 0.1637, 0.7647], ["O", 0.8496, 0.1985, 0.9619], ["Nb", 0.4203, 0.9443, 0.7571], ["O", 0.648, 0.3311, 0.9641], ["O", 0.6281, 0.7882, 0.9627], ["O", 0.404, 0.4483, 0.713], ["O", 0.5202, 0.0337, 0.6147], ["O", 0.342, 0.1565, 0.963], ["O", 0.4359, 0.7903, 0.7376], ["O", 0.7459, 0.7224, 0.8065], ["O", 0.5786, 0.2036, 0.6675], ["O", 0.5939, 0.8556, 0.9067], ["O", 0.1662, 0.3203, 0.6154], ["Nb", 0.3195, 0.7048, 0.6515], ["O", 0.0524, 0.6121, 0.7627], ["O", 0.2556, 0.4867, 0.7595], ["O", 0.5572, 0.0697, 0.8761], ["O", 0.6473, 0.8348, 0.6202], ["O", 0.9924, 0.5054, 0.6141], ["O", 0.4618, 0.1331, 0.7698], ["O", 0.6478, 0.011, 0.6621], ["O", 0.9271, 0.0802, 0.681], ["O", 0.1251, 0.7896, 0.6168], ["O", 0.1146, 0.3222, 0.7101], ["O", 0.3329, 0.857, 0.9084], ["O", 0.2072, 0.3541, 0.964], ["O", 0.3624, 0.8776, 0.6656], ["Ti", 0.671, 0.4803, 0.6339], ["Ti", 0.2513, 0.3628, 0.7346], ["O", 0.4652, 0.1541, 0.9192], ["O", 0.0328, 0.0316, 0.6169], ["O", 0.7702, 0.8468, 0.7616], ["O", 0.8261, 0.4887, 0.6581], ["O", 0.0335, 0.4831, 0.9605], ["Ti", 0.3912, 0.6609, 0.7693], ["Nb", 0.8444, 0.8019, 0.8802], ["Nb", 0.4979, 0.3191, 0.946], ["O", 0.3129, 0.6623, 0.9636], ["O", 0.4962, 0.0258, 0.7182], ["O", 0.7838, 0.2023, 0.9068], ["O", 0.3051, 0.3458, 0.661], ["O", 0.8307, 0.6349, 0.6173], ["O", 0.7565, 0.546, 0.7623], ["Ti", 0.6365, 0.8581, 0.7349], ["O", 0.0294, 0.9494, 0.784], ["O", 0.71, 0.3525, 0.8646], ["O", 0.8292, 0.4353, 0.9208], ["Ti", 0.7888, 0.5759, 0.9265], ["Ti", 0.9052, 0.3204, 0.9336], ["Ti", 0.4457, 0.4818, 0.6769], ["O", 0.8141, 0.1821, 0.6161], ["O", 0.8726, 0.5195, 0.7122], ["O", 0.8074, 0.8215, 0.6607], ["O", 0.6175, 0.0059, 0.7655]]}, "definitions": "The barrier for holes is the channel's valence edge less the insulator's, and that for electrons is the insulator's conduction edge less the channel's. By our own rule, the glass's valence edge passes over one filled level for every 20 anions, which in oxides usually puts it 0.2 to 0.7 eV under the highest, and with nitrogen can put it further. Its conduction edge passes over up to as many empty levels that are spread over fewer than ten atoms.", "run_times": ["r²SCAN and HSE06 on the channel's crystal (4 atoms): 11 s on 16 vCPUs (Intel Xeon).", "melt, quench and vibrations of the glass with PET-MAD, 6 runs (104 atoms): 1,582 to 1,771 s each on 4 vCPUs (AMD EPYC).", "r²SCAN relaxation of the glass in the DFT code, 6 runs (104 atoms): 267 to 966 s each on 16 vCPUs (AMD EPYC, Intel Xeon).", "levels of the glass in the DFT code, once with HSE06 and twice with dielectric-dependent PBE0, 6 runs (104 atoms): 393 to 732 s each on 16 vCPUs (AMD EPYC, Intel Xeon).", "melt and quench of the insulator on the channel with PET-MAD, 10 runs (281 atoms): 869 to 2,009 s each on 16 vCPUs (AMD EPYC, Intel Xeon).", "r²SCAN relaxation of the stack in the DFT code, 10 runs (371 atoms): 467 to 696 s each on 16 vCPUs (AMD EPYC, Intel Xeon)."]}